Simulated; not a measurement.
{"formula": "Li7TaO6", "space_group": "R3", "property": "point defect", "of": {"defect": "interstitial O"}, "method": {"name": "HSE06 supercell at one k-point, with the atoms held where r²SCAN left them after a search in PBEsol, and corrected for its size", "program": "VASP 6.6.1, with our DFT code for the band gap and the permittivities, and pydefect 0.10.1 for the correction", "known_error": "This sort of defect wasn't checked systematically, but donors' levels deeper than 0.1 eV were 0.3 eV from measured ones on average, and anion vacancies' 0.5 eV."}, "notes": ["Charges from +2 to −2 were calculated, in a supercell of 84 atoms whose images lie 9.7 Å apart. There, at one mean-value k-point, away from Γ, VASP relaxed 16 defect structures with PBEsol, and then, with r²SCAN, the best at each charge that the defect held. A relaxation stops, often at its first step in the second functional, once it is predicted to gain under 4 meV more in the first or 8 meV in the second, and that gain is counted. One that runs out of steps may have up to 50 meV left. The size correction (after Kumagai and Oba) uses a static permittivity of 11.4 to 14.2 by axis.", "Only its likeliest places were calculated, so a lower one may have been missed. Only the nearest neighbours are listed, so longer bonds may be left out.", "The remaining notes are on the crystal's structure and ground state.", "In a wide-gap oxide of Ti, V, Nb, Ta, Mo or W, the gap in r²SCAN is typically 0 to 15% below the measured edge of absorption, by our tests."], "caution": "Some of these results are doubtful; see the notes after them.", "structure": {"cell": {"a": 5.516, "c": 14.574}, "sites": [["Li", "3a", 0, 0, 0], ["Li", "9b", 0.0059, 0.3893, 0.4619], ["Li", "9b", 0.0163, 0.7291, 0.564], ["Ta", "3a", 0, 0, 0.3475], ["O", "9b", 0.0487, 0.6766, 0.0949], ["O", "9b", 0.0555, 0.3539, 0.932]], "relaxed_in": "r²SCAN", "starting_structure": "a calculated one from the Materials Project"}, "values": {"host_band_gap_eV": 6.1, "stable_charges": [2, 0, -2], "further_charges_may_be_stable": true, "transition_levels": [{"charges": "+2/0", "above_valence_band_eV": 0.95, "below_conduction_band_eV": 5.15}, {"charges": "0/-2", "above_valence_band_eV": 3.29, "below_conduction_band_eV": 2.8}]}, "ground_state": {"method": "r²SCAN", "program": "our DFT code", "energy_above_hull_meV_per_atom": 35, "magnetic_order": "none"}, "notes_on_the_results": {"notes": ["VASP then ran HSE06 on five of the defect's structures and on the perfect cell, with the atoms held. Those are the states that were stable in r²SCAN or might become so, and the hybrid hasn't tested any other charge. The valence-band top is the perfect cell's highest level, moved by r²SCAN's step from its k-point to the true top, and the gap of 6.1 eV is HSE06's by our DFT code. These values leave out spin–orbit coupling, which narrows the ground state's gap by 0.05 eV.", "As the Fermi level rises through the gap, the defect's charge goes from +2 to 0, then −2. (+2/0) lies 0.95 eV above the valence-band top and 5.15 eV below the conduction-band bottom. It takes more than one electron at once, but there the charge +1 lies 0.07 eV higher, so near that a negative U isn't shown. (0/−2) lies 3.29 eV above the valence-band top and 2.80 eV below the conduction-band bottom. It takes more than one electron at once, but there the charge −1 lies 0.08 eV higher, so near that a negative U isn't shown.", "Counting from the valence-band top, the study from r²SCAN's energies, in the same gap, has (+2/+1) at 0.78 eV; (+1/0) at 0.98 eV; (0/−1) at 3.16 eV; (−1/−2) at 3.35 eV.", "At a charge of −2, it has 6 Li at 1.84 to 2.05 Å and 1 Ta at 2.10 Å. At a charge of 0, it has 1 O at 1.50 Å, and one Li atom has moved 1.2 Å off its site. At a charge of +2, it has 2 O at 1.45 to 1.50 Å, and one Li atom has moved 1.3 Å away from it.", "At a charge of +1, HSE06 leaves a force of 1.5 eV/Å, net of any in the perfect cell, on an atom of a localised state that misses being stable by 0.07 eV, so that state might gain up to some tenths of an eV by relaxing.", "In the study in r²SCAN, the last hole at a charge of +2 is bound hardly more deeply, if at all, than one that traps itself in the perfect crystal, which gains 0.92 eV with its self-interaction avoided. So it may belong or pass to the host, and that charge may not be stable. In such a compound of Ta, HSE06's gap may be too wide as well as too narrow, and the levels' depths err with it."]}, "run_times": {"this_property": ["Our DFT code, HSE06 single point with band energies (14 atoms, 50 k-points, bands at 4 k-points): 29 s on 16 vCPUs (AMD EPYC).", "Our DFT code, r²SCAN single point with band energies (14 atoms, 196 k-points, bands at 4 k-points): 10 s on 4 vCPUs (AMD EPYC).", "Our DFT code, r²SCAN DFPT Γ-point phonons, permittivity and Born charges with their ground state (14 atoms, 4×4×4 k-mesh, further k-points of its own for the field's response): 13 s on 16 vCPUs (AMD EPYC).", "pydefect, finite-size charge corrections, 19 runs: 2 to 3 s each on 4 vCPUs, summing to 39 s.", "Its runs, timed or not, include those on the perfect crystal, and the semilocal search for the defect's structures."]}}